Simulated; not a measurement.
{"material": "amorphous Ta₈₄Ba₁₆ oxide", "family": "optical oxide films and glasses", "design": {"base": "Ta", "second": "Ba", "second_percent": 16, "third": null, "third_percent": 0, "fourth": null, "fourth_percent": 0}, "nominal_atomic_percent": {"Ba": 4.91, "O": 69.33, "Ta": 25.77}, "method": "One cell of this glass, which learned potentials quenched from the melt and DFT then relaxed. One cell's values scatter about the glass's. Springs kept the hot anions from pairing. So fast a quench leaves more disorder than a real glass has, and the composition may really crystallise or unmix. VASP then calculated the cells in r²SCAN+rVV10 at one k-point, without spin. A cell counts as relaxed if no force is over 0.15 eV/Å. A learned potential proposes how the ions follow a strain or a field, and directions in which it slides are pinned. That can leave one cell's modulus a fifth too high. The moduli are Voigt's averages, an upper bound. Neighbours are counted within 1.32 times the cation's usual distance to its three nearest anions, and their means are over the cations. The mean bond length averages each kind of bond's median. The formation energy is from the elements' crystals and molecules, whose runs had their own cutoff and k-meshes, with no correction. The electrons' responses are plain r²SCAN's. The spectrum is of independent electrons on a finer mesh, with the empty bands raised by HSE06's shift. Tauc's line is fitted where α is 30,000 to 200,000 per cm, and no gap is given where it ends well below the cells' lowest transitions. The index is at 633 nm, from ε∞ in a finite field, with that spectrum's dispersion.", "check_against_measurements": {"summary": "Against measurements on dense films and bulk glasses of oxides and oxynitrides, this method's mean error, and its root-mean-square error in a change, were: density 1% low and 5% (45 cases); Young's modulus 18% low and 21% (29 cases); index 1% high and 3% (34 cases); dielectric constant κ 3% low and 37% (76 cases); Tauc gap 13% low and 23% (31 cases, and 1 with no value). Over amorphous materials of all sorts, they were 1% high and 2% for 50 bond lengths, and 1% high and 13% for 53 coordination numbers. No formation energy or thermal conductivity was compared.", "properties": {"density": {"bar": "met", "least_change_taken_as_resolved": "12%"}, "Young's modulus": {"bar": "missed, with an error in a change of 21% (23% among films), against a bar of 11% and 64% for predicting no change", "least_change_taken_as_resolved": "26%"}, "refractive index": {"bar": "missed, with an error in a change of 4.1% among films, against a bar of 3.5% and 19% for predicting no change", "least_change_taken_as_resolved": "7%"}, "dielectric constant κ": {"bar": "missed, with an error in a change of 37% (45% among films), against a bar of 15% and 90% for predicting no change", "least_change_taken_as_resolved": "57%"}, "Tauc gap": {"bar": "missed, with an error in a change of 23%, against a bar of 9% and 39% for predicting no change", "least_change_taken_as_resolved": "26%"}, "mean bond length": {"bar": "missed, with an error in a change of 2.7% among films, against a bar of 2% and 22% for predicting no change", "least_change_taken_as_resolved": "4%"}, "mean coordination number": {"bar": "missed, with an error in a change of 13% (15% among films), against a bar of 10% and 69% for predicting no change", "least_change_taken_as_resolved": "17%"}}}, "atoms_in_the_cell": {"Ba": 5, "O": 70, "Ta": 26}, "density_g_per_cm3": 7.291, "youngs_modulus_gpa": 88.172, "mean_coordination": 6.194, "mean_bond_length_angstrom": 2.179, "formation_energy_ev_per_atom": -3.114, "bulk_modulus_gpa": 68.186, "shear_modulus_gpa": 34.322, "failures": [], "structure_from_the_learned_potential": {"cubic_cell_side_angstrom": 11.461, "positions_angstrom": {"Ba": [[10.432, 4.901, 10.337], [9.923, 0.767, 0.147], [4.466, 1.65, 8.305], [6.834, 9.915, 2.145], [3.858, 3.25, 3.777]], "O": [[8.227, 4.078, 8.884], [6.339, 3.444, 4.055], [10.168, 6.365, 4.216], [4.358, 1.244, 5.816], [2.085, 4.209, 0.254], [7.033, 10.482, 7.223], [10.769, 3.818, 3.525], [9.275, 9.509, 8.305], [4.737, 4.572, 10.774], [2.449, 9.363, 11.374], [2.269, 7.868, 5.743], [0.883, 1.887, 10.294], [3.559, 0.347, 3.084], [4.104, 8.825, 2.246], [8.145, 2.388, 2.717], [6.702, 8.43, 9.056], [11.449, 4.547, 8.077], [10.857, 2.816, 5.964], [7.931, 9.568, 10.871], [6.345, 7.543, 0.789], [6.736, 6.139, 9.746], [0.524, 8.285, 8.863], [9.013, 7.84, 2.495], [10.858, 9.187, 3.872], [0.26, 11.322, 4.844], [1.847, 2.425, 7.199], [10.993, 0.849, 2.696], [9.205, 10.684, 2.203], [5.599, 2.491, 1.466], [7.557, 4.233, 0.317], [0.659, 5.415, 5.826], [8.608, 0.467, 9.371], [5.743, 3.861, 8.287], [7.917, 7.582, 5.628], [6.454, 7.46, 3.354], [7.302, 0.527, 0.687], [11.321, 5.93, 1.704], [3.69, 6.617, 0.709], [5.444, 8.241, 6.819], [4.66, 11.038, 0.826], [11.355, 8.496, 0.944], [9.084, 0.98, 4.786], [2.596, 4.573, 8.986], [1.674, 10.169, 2.954], [1.727, 1.791, 4.636], [1.738, 2.524, 2.179], [1.835, 4.959, 3.388], [2.728, 10.422, 5.383], [0.125, 9.254, 6.45], [8.005, 5.169, 3.093], [8.836, 4.74, 6.01], [4.061, 6.744, 9.21], [10.967, 3.274, 0.813], [11.391, 10.252, 10.165], [1.852, 0.379, 1.079], [6.368, 2.3, 10.216], [5.468, 5.103, 2.133], [3.716, 1.731, 10.855], [7.234, 2.463, 6.349], [3.947, 6.545, 3.786], [1.144, 7.563, 3.634], [6.185, 0.601, 4.004], [1.449, 6.745, 10.676], [6.505, 5.834, 7.027], [5.498, 9.758, 4.737], [0.007, 0.212, 7.541], [9.164, 7.023, 10.931], [5.866, 11.305, 9.8], [8.242, 9.958, 4.62], [3.041, 5.008, 6.073]], "Ta": [[0.539, 1.41, 6.162], [7.402, 1.877, 4.469], [6.908, 9.221, 5.866], [7.517, 7.701, 10.776], [9.796, 10.892, 3.871], [11.034, 9.862, 8.235], [8.151, 6.84, 3.861], [0.848, 8.613, 10.742], [7.38, 4.137, 7.248], [3.122, 10.221, 1.504], [5.639, 7.041, 8.228], [0.5, 4.146, 2.076], [1.21, 9.244, 4.926], [2.38, 6.232, 4.746], [7.504, 10.554, 9.186], [1.298, 0.701, 3.068], [1.644, 4.321, 7.43], [2.07, 2.167, 0.102], [4.303, 11.276, 4.728], [10.514, 4.686, 5.173], [4.936, 6.884, 2.134], [10.945, 7.601, 2.569], [6.964, 3.758, 2.119], [5.719, 1.077, 0.085], [6.445, 4.174, 10.157], [3.065, 5.641, 10.646]]}}, "structure_relaxed_by_dft": {"cubic_cell_side_angstrom": 11.403, "positions_angstrom": {"Ba": [[10.605, 4.811, 10.152], [9.883, 0.777, 0.209], [4.379, 1.387, 8.274], [6.881, 9.777, 2.166], [3.924, 3.271, 3.606]], "O": [[8.085, 4.146, 8.649], [6.412, 3.475, 3.96], [10.147, 6.354, 4.409], [4.423, 1.334, 5.742], [2.166, 4.15, 0.146], [6.949, 10.55, 7.224], [10.712, 3.833, 3.817], [9.219, 9.508, 8.179], [4.646, 4.509, 10.525], [2.373, 9.252, 11.399], [2.484, 7.856, 5.665], [0.82, 1.939, 10.233], [3.54, 0.396, 3.061], [4.131, 8.737, 2.268], [8.186, 2.348, 2.58], [6.758, 8.37, 8.957], [11.048, 4.666, 7.463], [10.63, 2.695, 6.024], [7.998, 9.452, 10.797], [6.428, 7.475, 0.794], [6.604, 6.101, 9.652], [0.341, 8.131, 8.951], [8.918, 7.763, 2.778], [10.863, 9.129, 3.988], [0.3, 11.268, 4.867], [1.761, 2.561, 7.198], [10.954, 0.843, 2.717], [9.232, 10.55, 2.208], [5.608, 2.464, 1.429], [7.544, 4.165, 0.147], [0.789, 5.476, 5.606], [8.59, 0.502, 9.356], [5.608, 3.674, 8.113], [7.832, 7.595, 5.775], [6.464, 7.271, 3.455], [7.288, 0.455, 0.689], [11.164, 5.873, 1.858], [3.729, 6.583, 0.699], [5.319, 8.364, 6.853], [4.644, 10.944, 0.843], [11.164, 8.457, 1.069], [9.097, 0.995, 4.733], [2.092, 4.893, 8.906], [1.704, 10.111, 3.0], [1.704, 1.862, 4.657], [1.695, 2.52, 2.169], [1.89, 4.939, 3.255], [2.784, 10.456, 5.395], [0.292, 9.171, 6.511], [8.096, 5.139, 2.882], [8.496, 4.94, 5.705], [3.951, 6.771, 9.166], [10.886, 3.308, 0.88], [11.355, 10.227, 10.148], [1.84, 0.351, 1.099], [6.294, 2.23, 10.114], [5.521, 5.046, 1.984], [3.672, 1.665, 10.807], [7.281, 2.44, 6.208], [4.048, 6.362, 3.726], [1.198, 7.529, 3.644], [6.189, 0.603, 3.869], [1.359, 6.703, 10.82], [6.176, 5.804, 6.902], [5.502, 9.721, 4.685], [0.153, 0.184, 7.567], [9.193, 6.862, 10.733], [5.843, 11.165, 9.787], [8.239, 9.956, 4.682], [3.08, 4.966, 6.051]], "Ta": [[0.518, 1.413, 6.172], [7.439, 1.87, 4.328], [6.869, 9.234, 5.898], [7.549, 7.589, 10.655], [9.793, 10.815, 3.887], [11.0, 9.786, 8.247], [8.129, 6.592, 4.101], [0.72, 8.525, 10.825], [7.14, 4.12, 7.06], [3.108, 10.13, 1.525], [5.521, 7.07, 8.163], [0.356, 4.099, 2.297], [1.319, 9.212, 4.948], [2.434, 6.229, 4.637], [7.515, 10.499, 9.159], [1.322, 0.72, 3.102], [1.599, 4.45, 7.216], [2.034, 2.155, 0.11], [4.364, 11.286, 4.676], [10.41, 4.683, 5.531], [5.032, 6.845, 2.114], [10.823, 7.539, 2.719], [7.045, 3.777, 1.989], [5.697, 1.037, 0.112], [6.388, 4.097, 9.973], [3.031, 5.656, 10.621]]}}, "run_times": ["melt and quench on the learned potential PET-MAD-S 1.6 (with VASP's single points, to correct its pressure), 6 runs (101 atoms): 9,296 to 19,247 s each on 4 vCPUs (AMD EPYC).", "r²SCAN+rVV10 relaxation in VASP, 6 runs (101 atoms): 757 to 4,687 s each on 16 vCPUs (AMD EPYC, Intel Xeon).", "r²SCAN response to a field in VASP, 4 runs (101 atoms): 1,604 to 4,337 s each on 16 vCPUs (AMD EPYC).", "r²SCAN+rVV10 force constants in VASP, 4 runs (101 atoms): 538 to 1,718 s each on 16 vCPUs (AMD EPYC, Intel Xeon).", "r²SCAN+rVV10 elastic constants in VASP, 6 runs (101 atoms): 1,286 to 2,256 s each on 16 vCPUs (AMD EPYC, Intel Xeon).", "HSE06 levels in VASP, 4 runs (101 atoms): 260 to 504 s each on 16 vCPUs (AMD EPYC, Intel Xeon).", "r²SCAN optical spectrum in VASP, 4 runs (101 atoms): 824 to 1,520 s each on 16 vCPUs (AMD EPYC, Intel Xeon).", "r²SCAN response to a field in VASP (again, by damped steps, as the Born charges had missed their sum rule) (101 atoms): 3,526 s on 16 vCPUs (AMD EPYC)."]}